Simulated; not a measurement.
{"formula": "Sr3La2UAs6", "space_group": "C2/m", "property": "relaxed structure and formation energy", "method": {"name": "r²SCAN+rVV10", "program": "dft", "known_error": "On compounds of Pa to Cm in our tests, with or without rVV10, it missed over 50 measured formation enthalpies by 0.07 to 0.08 eV per atom and 147 volumes by 2.2% on average. Its competing phases and elements may have used any of our builds. Put on one zero, their energies agreed within 0.13 meV per atom in nine of ten, but about one magnetic run in fifty ended in another state."}, "notes": ["A learned potential took the relaxation's first steps, and DFT finished it. No distortion of lower symmetry was looked for, except any that an order of spins or orbitals brings, so the crystal may be unstable against one.", "The values with spin–orbit coupling rest on a further run, with no atom moved. All the others leave it out. With Pa to Cm we haven't tested the coupling's effect on the formation energy against measurement, and it can differ much between functionals and between programs.", "The hull is built from a list of measured and predicted phases of these elements, in the same method. Most of those were relaxed by a learned potential and then loosely by DFT, which in a few left the potential's cell as it was.", "In our tests the cohesive energies of Th to Cm missed by up to 1 eV per atom.", "A label such as Sr1 counts that element's sites, in the structure's order.", "Our list of phases has no other structure of this formula, so none was compared.", "Uranium has no stable isotope, so this crystal is radioactive.", "With spin–orbit coupling a gap in r²SCAN+rVV10 is usually too narrow, so it needn't be nearer the real one than the gap without."], "caution": "Some of these results are doubtful; see the notes after them.", "values": {"formation_energy_eV_per_atom": -1.442, "energy_above_hull_meV_per_atom": 40, "cohesive_energy_eV_per_atom": 4.66, "band_gap_eV": 0.64, "gap_is_direct": true, "least_direct_gap_eV": 0.64, "density_g_per_cm3": 5.86, "volume_Å3_per_atom": 28.99, "magnetic_order": "none", "formation_energy_with_spin_orbit_eV_per_atom": -1.462, "band_gap_with_spin_orbit_eV": 0.52, "least_direct_gap_with_spin_orbit_eV": 0.56, "dimensions_of_bonding": 3, "is_polar": false, "nearest_neighbours_Å": {"U–As": 2.79, "La–As": 3.05, "Sr–As": 3.11}, "neighbours": {"Sr1": "6 As (4 at 3.11 and 2 at 3.36 Å) [SrAs₆ octahedron, angles 80 to 100°]", "Sr2": "6 As (2 at 3.12, 2 at 3.15 and 2 at 3.29 Å) [SrAs₆ octahedron, angles 79 to 96°]", "La": "6 As (2 at 3.05 and 4 at 3.06 Å) [LaAs₆ octahedron, angles 80 to 96°]", "U": "6 As (2 at 2.79 and 4 at 2.81 Å) [UAs₆ octahedron]", "As1": "1 U at 2.79 Å, 2 La at 3.05 Å and 3 Sr (2 at 3.15 and 1 at 3.36 Å)", "As2": "1 U at 2.81 Å, 2 La at 3.06 Å and 3 Sr (1 at 3.11, 1 at 3.12 and 1 at 3.29 Å)"}, "lowest_mixture_of_other_formulas": [{"formula": "Sr2UAs3", "space_group": "Fddd", "share_of_atoms": 0.5, "formation_energy_eV_per_atom": -1.309, "structure_is_from": "Alexandria"}, {"formula": "LaAs", "space_group": "Fm-3m", "share_of_atoms": 0.333, "formation_energy_eV_per_atom": -1.834, "structure_is_from": "the Materials Project"}, {"formula": "SrAs", "space_group": "P-62m", "share_of_atoms": 0.167, "formation_energy_eV_per_atom": -1.297, "structure_is_from": "the Materials Project"}], "energy_above_that_mixture_meV_per_atom": 40}, "structure": {"cell": {"a": 7.52, "b": 13.011, "c": 7.545, "beta": 109.52}, "sites": [["Sr", "2a", 0, 0, 0], ["Sr", "4g", 0, 0.3291, 0], ["La", "4h", 0, 0.166, 0.5], ["U", "2d", 0, 0.5, 0.5], ["As", "4i", 0.2686, 0, 0.7218], ["As", "8j", 0.2284, 0.3459, 0.7238]], "relaxed_in": "r²SCAN+rVV10", "before_relaxation": {"source": "a calculated one from the Alexandria database", "space_group": "C2/m", "cell": {"a": 7.568, "b": 13.102, "c": 7.589, "beta": 109.56}, "sites": [["Sr", "2a", 0, 0, 0], ["Sr", "4g", 0, 0.3292, 0], ["La", "4h", 0, 0.1661, 0.5], ["U", "2d", 0, 0.5, 0.5], ["As", "4i", 0.2674, 0, 0.7203], ["As", "8j", 0.228, 0.3456, 0.7221]]}}, "notes_on_the_results": {"notes": ["With a gap as narrow as this crystal's, r²SCAN+rVV10 can put the wrong valley lowest, as it does in Ge.", "Through its 6 As, each Sr shares edges with 6 Sr, 4 La and 2 U, and corners with 4 La and 2 U. Through its 6 As, La shares edges with 6 Sr, 3 La and 3 U, and corners with 6 Sr. Through its 6 As, U shares edges with 6 Sr and 6 La, and corners with 6 Sr.", "The formation energy is relative to fcc Sr (ferromagnetic in r²SCAN+rVV10, unlike the real metal; the moments lower that metal by about 8 meV per Sr atom), double hcp La, α-U and grey As.", "No moments survive from a start with parallel spins.", "The band gap is direct, at the zone-boundary point k = (0, 1, 0.5). Here k is in the reciprocal axes of the conventional cell.", "Spin–orbit coupling changes the gap by at most a third, and on average narrows the direct gaps by under a third of the least one, so the bands are taken not to be inverted by it.", "At its size, the gap in r²SCAN+rVV10 is typically 20 to 40% too narrow, by our tests, and can be under half the real one."]}, "run_times": {"relaxation_and_ground_state": ["The learned potential PET-OMat, first guess at the structure, which DFT may not use (12 atoms): 9 s on 4 vCPUs (Intel Xeon).", "r²SCAN+rVV10 single point, 2 runs (12 atoms): 30 s (32 k-points) and 48 s (3×3×3 k-mesh, spin-polarised) on 4 vCPUs (Intel Xeon).", "r²SCAN+rVV10 single point, 2 runs (12 atoms): 7 s (5×5×5 k-mesh) and 8 s (192 k-points) on 16 vCPUs (AMD EPYC).", "r²SCAN+rVV10 relaxation (12 atoms, 63 k-points, 4 steps): 24 s on 16 vCPUs (AMD EPYC).", "r²SCAN+rVV10 single point with band energies, 2 runs (12 atoms, 4×4×4 k-mesh): 10 s (bands at 96 k-points) and 23 s (bands at 23 k-points) on 16 vCPUs.", "r²SCAN+rVV10+SOC single point with band energies, 2 runs (12 atoms, 32 k-points): 28 s (bands at 10 k-points) and 42 s (with a search for the band edges over many further k-points) on 16 vCPUs.", "Together these used 44 vCPU-minutes."]}}